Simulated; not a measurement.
{"formula": "RbLiMg(BH4)4", "space_group": "Aea2", "property": "orbital make-up of the electronic states", "method": {"name": "r²SCAN, with Löwdin's projections of the states", "program": "our DFT code", "known_error": "In our tests on 61 crystals, our DFT code and VASP agreed within 0.05 eV on a centre and 1 point on a share nine times in ten, but another choice of orbitals often changes a share by 10 to 60% of itself, and typically moves a centre by 0.1 eV, or by 0.3 for an early metal's d and 0.7 for a metal's p."}, "notes": ["Our DFT code projects the states on free atoms' orbitals, made orthogonal by Löwdin's method, and our own script averages over energy, so counts and shares are approximate.", "A shell's centre is the mean energy of the middle 80% of its filled states, over all its element's atoms, and its marks are the means around their 10% and 90% points. Its count includes its share of the bonds, so a formally empty shell has one too.", "Energies are from the valence-band top, and states are counted down to −12 eV, or −17 for Rb 4p and B 2p. A shell may have gaps between its marks, so its centre is a mean and needn't be a level. Weight in a distant band can pull a mark far out, and the centre too.", "The shares of the highest filled and the lowest empty state are means over any states that are degenerate with them. Those within 0.3 eV can differ, since a flatter band nearby can outweigh that state.", "These states are calculated without spin–orbit coupling, which would split Rb 4p.", "The remaining notes are on the crystal's structure and ground state.", "The gap in r²SCAN is typically 20 to 30% too narrow, by our tests."], "caution": "Some of these results are doubtful; see the notes after them.", "values": {"filled_shells": {"Rb 4p": {"electrons_per_atom": 6.0, "centre_eV": -8.17, "lower_mark_eV": -8.3, "upper_mark_eV": -7.6}, "B 2p": {"electrons_per_atom": 2.9, "centre_eV": -0.97, "lower_mark_eV": -2.0, "upper_mark_eV": -0.2}, "H 1s": {"electrons_per_atom": 1.0, "centre_eV": -2.18, "lower_mark_eV": -6.5, "upper_mark_eV": -0.3}}, "shares_within_0.3_eV_of_the_valence_band_top_percent": {"H 1s": 50, "B 2p": 49, "the rest": 1}, "shares_within_0.3_eV_of_the_conduction_band_bottom_percent": {"B 2p": 29, "H 1s": 28, "the rest": 43}, "shares_of_the_highest_filled_state_percent": {"B 2p": 50, "H 1s": 49, "the rest": 1}, "shares_of_the_lowest_empty_state_percent": {"B 2p": 31, "H 1s": 29, "the rest": 40}}, "structure": {"cell": {"a": 8.124, "b": 9.374, "c": 12.34}, "sites": [["Rb", "4a", 0, 0, 0.0033], ["Li", "4a", 0, 0, 0.3602], ["Mg", "4a", 0, 0, 0.6449], ["B", "8b", 0.1064, 0.1669, 0.5088], ["B", "8b", 0.2444, 0.4976, 0.2565], ["H", "8b", 0.019, 0.1971, 0.5872], ["H", "8b", 0.0248, 0.1887, 0.4278], ["H", "8b", 0.1369, 0.5679, 0.7292], ["H", "8b", 0.1481, 0.0412, 0.5118], ["H", "8b", 0.2148, 0.4099, 0.1851], ["H", "8b", 0.1309, 0.0822, 0.7714], ["H", "8b", 0.2281, 0.2403, 0.5118], ["H", "8b", 0.2653, 0.4292, 0.3387]], "relaxed_in": "r²SCAN", "starting_structure": "a calculated one from the Materials Project"}, "ground_state": {"method": "r²SCAN", "program": "our DFT code", "energy_above_hull_meV_per_atom": 0, "magnetic_order": "none"}, "notes_on_the_results": {"notes": ["The highest energy at which Rb 4p holds most of the states is −8.10 eV, and the next band begins 0.70 eV above that.", "The rest of the states lies in shells that aren't named, such as most elements' outer s, or in no orbital, as between the atoms. At the conduction-band bottom it is so large that the named shells are a poor description. Most metals' empty p shells aren't projected on, so their neighbours' counts and shares take in part of that weight."]}, "run_times": {"this_property": ["Our DFT code, r²SCAN single point with density of states (46 atoms, 48 k-points, 448-point k-mesh for the density of states): 36 s on 16 vCPUs (AMD EPYC)."]}}